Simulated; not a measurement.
{"formula": "ThPtSi", "space_group": "I4_1md", "property": "optical response and colour of a metal", "method": {"name": "r²SCAN", "program": "dft", "known_error": "In our tests on 21 metals, its reflectance near 633 nm missed the measured one by 4 percentage points in the median, but by 19 to 28 in copper, TiN and AuAl₂, and in an earlier test by 38 in VN."}, "notes": ["The spectrum is that of independent particles, without local fields or spin–orbit coupling. The free electrons' damping isn't calculated, but taken as 0.1 eV. The transitions between bands are smeared by 0.1 eV, and their lifetimes, which would smooth peaks and dips, are left out.", "A reflectance is a flat surface's at normal incidence, and the colour is that of its mirror reflection in daylight. They and ε are means over polarisations. The film is free-standing and has that mean ε, and the sunlight is AM1.5G. The sphere is far smaller than the wavelength, and a value for a range is a mean over photon energy. The dip is the lowest clear local minimum from 390 to 750 nm, and its place is only rough.", "The lowest plasmon is taken as the first energy at which ε₁ rises through zero with an ε₂ under 2, or under 5 if that zero is sharp. The strongest peak of energy loss can lie far higher. Over 8 eV ε₁ often grazes zero, so the plasmon can be many eV wide, and another zero could have counted. Its energy hasn't been tested against measurement."], "structure": {"cell": {"a": 4.172, "c": 14.723}, "sites": [["Th", "4a", 0, 0, 0], ["Pt", "4a", 0, 0, 0.414], ["Si", "4a", 0, 0, 0.5808]], "relaxed_in": "r²SCAN", "starting_structure": "a calculated one from the Materials Project"}, "values": {"unscreened_plasma_energy_of_free_electrons_eV": 3.05, "least_unscreened_plasma_energy_over_polarisations_eV": 2.18, "polarisation_of_plasmon_and_onset": "across c", "lowest_plasmon_eV": 14.96, "interband_onset_eV": null, "reflectance_percent": {"450 nm": 43, "550 nm": 44, "633 nm": 41, "650 nm": 41}, "permittivity_at_633_nm": {"ε1": 6.2, "ε2": 13}, "dip_in_reflectance": {"wavelength_nm": 410, "reflectance_percent": 40}, "interband_ε2": {"0.5 eV": 39, "0.75 eV": 34, "1 eV": 37, "1.25 eV": 20, "1.5 eV": 16, "2 eV": 14, "3 eV": 12, "5 eV": 9.2}, "colour_CIELAB": {"L*": 71, "a*": -1, "b*": 1, "C*": 2}, "sunlight_absorbed_by_an_opaque_piece_percent": 51, "daylight_through_a_10_nm_film_percent": 31, "width_of_hyperbolic_range_eV": 0.0, "absorption_of_a_small_sphere_in_water_um2_per_um3": {"400 to 700 nm": 14, "700 to 1350 nm": 7.2}, "mean_interband_ε2_from_800_to_2500_nm": 29}, "ground_state": {"method": "r²SCAN", "program": "dft", "energy_above_hull_meV_per_atom": 0, "magnetic_order": "none"}, "notes_on_the_results": {"notes": ["The free electrons' plasma energy is 3.05 eV (3.4 across c and 2.2 along c). The plasmon is given for light polarised across c, where the crystal conducts best. That polarisation's ε₁ first rises through zero at 0.77 eV, but with an ε₂ of 28 that is too damped to count as a plasmon. The lowest zero that is sharp, or has little loss, is the plasmon at 14.96 eV.", "For light polarised across c, the ε₂ of the transitions between bands is already over 1 at 0.3 eV, the lowest energy that is looked at, so no onset is given. A clear window, in which it stays under 1 just above the plasmon, is looked for only where the plasmon lies under 5 eV.", "At 633 nm, depending on the polarisation, it reflects 38% across c and 47% along c, a contrast of 10 points by the unrounded values.", "The absorption of a small sphere of it in water has no strong, clear peak between 0.5 and 5 eV, but rises to 45 μm² per μm³ by 5 eV. The sphere's plasmon needs ε₁ near −3.5 and a small ε₂.", "From 5.85 eV to 6.42 eV, ε₁ is negative for one polarisation and positive for another, and that is the widest of several such stretches. But to count as hyperbolic it has to be larger in size than ε₂ in both, and no such range is 0.05 eV wide. Within that stretch it comes nearest at 6.34 eV, where ε is −0.78 + 9.8i across c and 0.83 + 9.8i along c."]}, "run_times": {"this_property": ["r²SCAN single point with independent-particle optics (6 atoms, 512 k-points, 107 bands, k·p interpolation between the k-points): 47 s on 4 vCPUs (AMD EPYC)."]}}